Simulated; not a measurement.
{"material": "amorphous SiO₂/largely crystalline HfO₂ with an oxide layer of Ge", "family": "dipole layers between amorphous silica and largely crystalline hafnia", "design": {"dopant": "Ge", "codopant": null, "share": 50}, "added_cations_1e14_per_cm2": {"Ge": 7.26}, "method": "Learned potentials made this structure. NEP89 quenched the two films, and PET-MAD relaxed them, and then, with every mass set to 25 u, melted the middle of the stack at 5000 K, held it at 3200 K for 4.5 ps, cooled it to 1400 K in 9 ps and then to 100 K, and relaxed it. r²SCAN at 500 eV (PAW, Γ point, dipole correction) then relaxed it for up to 12 steps, towards 0.12 eV/Å. Atoms tagged 0 stayed where the potentials put them, and those tagged 2 moved as one body. The undoped stacks' and crystalline oxides' values were calculated beforehand in the DFT code, with the same PAW files. A threshold shift is the vacuum step of a blank, which is the same stack with a layer of HfO₂, less this stack's.", "check_against_measurements": "This method missed its check: for six elements, differences between mean shifts were 0.32 V off, where 0.25 was allowed and predicting no change gives 0.44. That supports a large change's direction, and not its size. The other quantities are unchecked. No measured shift was compared for Ge.", "limits": "There is no silicon channel, gate metal or fixed charge, and the layer was put at the interface by hand. The potentials have no explicit long-range electrostatics. PET-MAD's energies favour large dipoles more than r²SCAN's do, so it probably exaggerates differences between layers. The slab's free faces can set its gap. The melt's height is fixed by an assumed volume for each oxide, which the added thickness mostly repeats.", "note": "This is one small glass. Its step scatters from glass to glass by 0.6 to 1.2 V, depending on the layer, so only the mean of many is a prediction. A state's shares are as the DFT code divides it among the atoms, and another division would give other shares.", "zero_of_the_shifts": "The blank only adds HfO₂ to HfO₂, which should shift nothing, yet its vacuum step lies 0.26 ± 0.05 V from that of the stack with no layer, for an unknown cause. So the zero of these shifts is unsure by about that much, and those from the blank were mostly more negative than the measured ones.", "threshold_shift_of_all_cells_V": {"mean": 0.011, "standard_error": 0.078, "cells": 122, "mean_from_the_stack_with_no_layer": 0.277}, "r2SCAN": {"vacuum_step_hafnia_less_silica_eV": -1.178, "slab_gap_eV": 3.866, "highest_filled_state_shares": {"Si": 0.0, "O": 0.94, "Hf": 0.06, "Ge": 0.0}, "lowest_empty_state_shares": {"Si": 0.05, "O": 0.61, "Hf": 0.06, "Ge": 0.27}, "threshold_shift_V": -0.601, "largest_force_left_eV_per_angstrom": 0.038, "dopants": {"Ge": {"effective_coordination_number": 4.0, "oxygen_bond_angstrom": 1.76, "share_of_its_oxygens_on_Si": 0.43, "share_of_its_oxygens_on_Hf": 0.43}}, "Si_O_Si_bridges": 42, "oxygens_on_one_Si": 12, "O_O_bonds": 0}, "structure_from_the_learned_potentials": {"cell_angstrom": [10.5, 10.5, 29.0], "elements": "Si O O Si O O O O O O O O O O Si O O O O Si O Si O Si O O O Si O O Si O Si Si O O O O O Si O O Si Si Si Si Si O O O O O O Si Si O O O Si Si Si Si O O O O O O Si Si O O O O O Hf O O Hf Hf O O O Hf Hf O Hf O Hf O O Hf O O O O O O O O O O Hf Hf O Hf O Hf Hf Hf O O Hf O O O O O O O O Hf O O O O O O Hf O O Hf O Hf Hf O Hf O Hf Hf Hf O O O O O Ge Ge O O Ge Ge O O Ge O O O Ge O O O O O O O Ge Ge", "tags": "011000001100101101111111010100100110011011101011111001101100001100000110122221121212221222111222221221211121111121112211121121211222111122212122111111111111111111111111", "positions_angstrom": [[5.218, 5.362, 7.92], [9.968, 5.285, 12.523], [8.212, 3.798, 9.129], [4.324, 3.213, 6.031], [1.137, 1.319, 5.846], [6.629, 0.207, 6.049], [0.399, 10.289, 8.001], [4.559, 6.758, 7.361], [2.792, 3.386, 10.063], [4.708, 3.581, 11.884], [2.836, 3.386, 5.389], [2.194, 7.564, 6.577], [1.029, 8.715, 9.873], [7.838, 1.337, 8.166], [1.458, 2.88, 9.308], [9.578, 6.054, 9.999], [4.456, 1.588, 6.16], [8.824, 8.998, 9.489], [7.267, 6.967, 10.449], [10.242, 1.422, 11.303], [5.349, 5.476, 9.536], [4.603, 9.719, 9.335], [3.916, 0.085, 10.493], [6.246, 3.166, 11.694], [0.028, 6.51, 5.428], [9.935, 0.032, 12.105], [10.154, 7.907, 7.582], [10.409, 6.284, 11.355], [5.563, 3.87, 5.155], [4.366, 4.037, 7.453], [3.143, 3.364, 11.644], [4.326, 9.26, 6.208], [7.028, 4.199, 5.856], [9.491, 4.771, 9.002], [2.924, 7.898, 12.726], [3.38, 8.829, 8.573], [7.637, 2.713, 6.065], [5.986, 9.044, 9.9], [4.2, 10.408, 13.121], [1.472, 2.885, 6.125], [5.222, 6.416, 12.114], [7.795, 9.04, 11.896], [7.48, 8.563, 10.348], [0.607, 7.782, 6.258], [5.071, 6.447, 13.748], [0.201, 0.11, 6.379], [9.268, 9.148, 12.533], [6.99, 4.596, 11.484], [2.283, 4.49, 12.396], [6.784, 2.363, 12.981], [1.843, 10.001, 11.977], [1.792, 2.91, 7.717], [9.182, 0.542, 6.068], [6.17, 5.877, 10.9], [7.819, 2.265, 9.485], [9.522, 5.233, 7.478], [6.419, 2.302, 10.316], [1.487, 6.524, 11.126], [10.381, 8.952, 8.814], [7.81, 1.194, 6.564], [5.103, 0.162, 6.601], [3.623, 8.076, 7.147], [0.28, 3.954, 9.492], [8.868, 1.671, 10.528], [5.194, 0.178, 8.209], [0.514, 9.245, 5.544], [6.644, 5.122, 7.152], [0.252, 3.848, 5.652], [9.777, 5.136, 5.891], [3.208, 0.363, 11.917], [0.91, 1.56, 10.143], [8.309, 4.967, 5.169], [6.454, 6.184, 17.531], [5.474, 8.441, 22.021], [5.475, 5.722, 21.836], [1.977, 6.976, 23.418], [1.976, 5.723, 21.836], [3.369, 9.811, 20.178], [9.124, 5.941, 19.689], [5.472, 1.721, 23.41], [2.017, 7.549, 18.21], [3.722, 0.428, 23.774], [5.231, 3.726, 18.326], [7.223, 9.558, 22.307], [0.224, 4.314, 22.324], [1.971, 3.196, 22.028], [3.622, 8.746, 18.569], [7.22, 2.868, 23.844], [8.971, 1.721, 23.412], [8.973, 3.199, 22.031], [2.313, 4.848, 17.997], [3.312, 3.157, 17.845], [3.791, 4.534, 20.255], [7.223, 8.123, 23.84], [1.967, 0.472, 21.823], [8.978, 5.727, 21.842], [8.97, 0.474, 21.823], [1.976, 8.443, 22.02], [9.101, 7.367, 18.269], [0.221, 2.867, 23.845], [5.472, 0.47, 21.822], [7.198, 1.566, 19.283], [3.723, 4.311, 22.316], [1.861, 0.795, 19.738], [10.32, 1.861, 20.007], [7.136, 8.217, 18.254], [3.725, 8.124, 23.839], [2.204, 5.956, 19.633], [5.594, 5.576, 19.489], [9.227, 10.157, 15.955], [6.694, 3.386, 15.822], [9.272, 4.309, 18.338], [5.474, 6.974, 23.419], [4.078, 6.997, 19.54], [3.694, 1.858, 19.421], [2.059, 10.207, 17.935], [7.22, 0.426, 23.779], [3.727, 5.679, 23.791], [8.821, 3.694, 14.488], [6.91, 4.148, 20.252], [2.911, 9.508, 15.468], [3.724, 9.559, 22.303], [7.225, 6.726, 19.874], [3.173, 1.821, 16.36], [7.225, 5.68, 23.797], [0.346, 7.001, 19.948], [8.975, 8.445, 22.029], [0.343, 9.799, 20.123], [8.77, 0.475, 19.69], [5.474, 3.195, 22.025], [0.232, 5.68, 23.8], [1.97, 1.721, 23.411], [0.46, 4.54, 20.201], [5.656, 2.507, 19.896], [7.363, 5.274, 15.977], [0.145, 8.506, 16.347], [0.225, 9.561, 22.305], [0.219, 0.426, 23.78], [8.977, 6.978, 23.425], [0.259, 8.498, 18.468], [7.223, 4.313, 22.322], [7.556, 9.419, 19.968], [3.721, 2.868, 23.84], [0.228, 8.124, 23.838], [0.526, 0.684, 15.649], [9.076, 6.202, 15.516], [2.119, 0.433, 16.21], [0.039, 3.302, 19.009], [4.988, 7.957, 14.358], [6.384, 5.815, 14.415], [7.499, 2.493, 14.572], [1.656, 8.289, 11.49], [5.364, 9.002, 17.873], [10.199, 7.889, 11.956], [3.651, 8.982, 13.962], [10.495, 2.52, 12.455], [9.571, 10.34, 17.972], [8.087, 0.958, 15.02], [10.227, 7.378, 15.094], [9.419, 8.826, 14.144], [1.186, 6.856, 14.276], [1.41, 2.416, 18.324], [1.055, 4.176, 14.652], [2.814, 1.887, 12.202], [7.802, 8.947, 16.569], [3.782, 5.611, 14.374], [2.13, 5.378, 13.913], [10.247, 3.851, 13.517]]}, "structure_after_r2SCAN": {"cell_angstrom": [10.5, 10.5, 29.0], "elements": "Si O O Si O O O O O O O O O O Si O O O O Si O Si O Si O O O Si O O Si O Si Si O O O O O Si O O Si Si Si Si Si O O O O O O Si Si O O O Si Si Si Si O O O O O O Si Si O O O O O Hf O O Hf Hf O O O Hf Hf O Hf O Hf O O Hf O O O O O O O O O O Hf Hf O Hf O Hf Hf Hf O O Hf O O O O O O O O Hf O O O O O O Hf O O Hf O Hf Hf O Hf O Hf Hf Hf O O O O O Ge Ge O O Ge Ge O O Ge O O O Ge O O O O O O O Ge Ge", "tags": "011000001100101101111111010100100110011011101011111001101100001100000110122221121212221222111222221221211121111121112211121121211222111122212122111111111111111111111111", "positions_angstrom": [[5.218, 5.362, 7.92], [9.974, 5.179, 12.451], [8.212, 3.779, 9.098], [4.324, 3.213, 6.031], [1.137, 1.319, 5.846], [6.629, 0.207, 6.049], [0.399, 10.289, 8.001], [4.559, 6.758, 7.361], [2.81, 3.285, 10.05], [4.718, 3.495, 11.895], [2.836, 3.386, 5.389], [2.194, 7.564, 6.577], [1.045, 8.694, 9.849], [7.838, 1.337, 8.166], [1.455, 2.838, 9.304], [9.56, 6.019, 9.975], [4.456, 1.588, 6.16], [8.821, 8.987, 9.477], [7.257, 6.924, 10.372], [10.228, 1.374, 11.286], [5.333, 5.425, 9.527], [4.599, 9.713, 9.327], [3.892, 0.068, 10.477], [6.249, 3.101, 11.643], [0.028, 6.51, 5.428], [9.925, -0.058, 12.004], [10.154, 7.907, 7.582], [10.43, 6.209, 11.309], [5.563, 3.87, 5.155], [4.366, 4.037, 7.453], [3.16, 3.266, 11.628], [4.326, 9.26, 6.208], [7.028, 4.199, 5.856], [9.497, 4.738, 8.989], [3.051, 7.802, 12.553], [3.38, 8.829, 8.573], [7.637, 2.713, 6.065], [5.975, 9.022, 9.884], [4.251, 10.321, 13.072], [1.472, 2.885, 6.125], [5.254, 6.322, 12.071], [7.781, 8.956, 11.863], [7.467, 8.522, 10.308], [0.607, 7.782, 6.258], [5.139, 6.307, 13.7], [0.201, 0.11, 6.379], [9.275, 9.056, 12.441], [7.006, 4.526, 11.438], [2.294, 4.412, 12.338], [6.836, 2.236, 12.862], [1.851, 9.904, 12.008], [1.792, 2.91, 7.717], [9.182, 0.542, 6.068], [6.197, 5.815, 10.857], [7.813, 2.258, 9.474], [9.522, 5.233, 7.478], [6.386, 2.274, 10.244], [1.498, 6.451, 11.04], [10.381, 8.952, 8.814], [7.81, 1.194, 6.564], [5.103, 0.162, 6.601], [3.623, 8.076, 7.147], [0.288, 3.927, 9.498], [8.848, 1.693, 10.548], [5.194, 0.178, 8.209], [0.514, 9.245, 5.544], [6.644, 5.122, 7.152], [0.252, 3.848, 5.652], [9.777, 5.136, 5.891], [3.203, 0.289, 11.92], [0.889, 1.517, 10.125], [8.309, 4.967, 5.169], [6.535, 5.901, 17.348], [5.522, 8.11, 21.776], [5.523, 5.391, 21.592], [2.026, 6.646, 23.173], [2.025, 5.392, 21.592], [3.421, 9.486, 19.927], [9.152, 5.624, 19.454], [5.52, 1.39, 23.165], [2.037, 7.253, 18.0], [3.77, 0.097, 23.53], [5.281, 3.43, 18.099], [7.271, 9.228, 22.062], [0.272, 3.983, 22.079], [2.019, 2.865, 21.783], [3.659, 8.445, 18.307], [7.269, 2.538, 23.599], [9.019, 1.39, 23.168], [9.022, 2.869, 21.786], [2.348, 4.565, 17.76], [3.362, 2.887, 17.632], [3.829, 4.22, 20.005], [7.271, 7.792, 23.596], [2.015, 0.142, 21.578], [9.026, 5.397, 21.598], [9.019, 0.143, 21.579], [2.024, 8.112, 21.775], [9.138, 7.052, 18.042], [0.27, 2.537, 23.601], [5.52, 0.14, 21.578], [7.249, 1.273, 19.044], [3.772, 3.98, 22.072], [1.919, 0.505, 19.518], [10.366, 1.576, 19.787], [7.181, 7.938, 18.047], [3.774, 7.794, 23.594], [2.246, 5.66, 19.396], [5.644, 5.283, 19.266], [9.255, 9.957, 15.808], [6.691, 3.171, 15.702], [9.308, 4.003, 18.066], [5.523, 6.644, 23.174], [4.12, 6.692, 19.284], [3.736, 1.558, 19.196], [2.102, 9.937, 17.727], [7.269, 0.096, 23.534], [3.775, 5.349, 23.547], [8.823, 3.535, 14.44], [6.962, 3.837, 20.012], [2.939, 9.246, 15.329], [3.773, 9.229, 22.058], [7.271, 6.431, 19.679], [3.228, 1.548, 16.148], [7.273, 5.349, 23.552], [0.37, 6.683, 19.738], [9.023, 8.115, 21.784], [0.386, 9.498, 19.909], [8.817, 0.197, 19.486], [5.522, 2.864, 21.78], [0.28, 5.35, 23.555], [2.019, 1.39, 23.166], [0.495, 4.22, 19.945], [5.701, 2.203, 19.654], [7.484, 5.018, 15.821], [0.199, 8.302, 16.192], [0.274, 9.231, 22.06], [0.267, 0.096, 23.535], [9.025, 6.647, 23.18], [0.285, 8.193, 18.283], [7.272, 3.983, 22.077], [7.615, 9.123, 19.741], [3.77, 2.538, 23.596], [0.277, 7.793, 23.594], [0.561, 0.46, 15.45], [9.172, 5.988, 15.282], [2.143, 0.184, 16.028], [0.075, 2.992, 18.746], [5.09, 7.828, 14.268], [6.443, 5.623, 14.324], [7.513, 2.293, 14.463], [1.703, 8.206, 11.429], [5.413, 8.698, 17.64], [10.207, 7.806, 11.871], [3.754, 8.837, 13.836], [10.519, 2.409, 12.483], [9.636, 10.092, 17.788], [8.123, 0.763, 14.862], [10.27, 7.219, 14.921], [9.448, 8.677, 14.028], [1.238, 6.773, 14.073], [1.46, 2.118, 18.088], [1.075, 4.117, 14.614], [2.812, 1.809, 12.221], [7.862, 8.693, 16.377], [3.825, 5.51, 14.328], [2.178, 5.282, 13.851], [10.26, 3.782, 13.492]]}, "run_times": ["melt and quench of 2 cells with the learned potential PET-MAD, 64 runs (168 atoms): 2,081 to 5,471 s each on 4 vCPUs (AMD EPYC, Intel Xeon).", "r²SCAN relaxation, 127 runs (168 atoms): 105 to 749 s each on 16 vCPUs (AMD EPYC, Intel Xeon).", "HSE06 single point, 4 runs (168 atoms): 431 to 1,491 s each on 16 vCPUs (AMD EPYC, Intel Xeon)."]}